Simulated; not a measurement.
{"formula": "C16H14CuIN2S3", "space_group": "P-1", "property": "point defect", "of": {"defect": "O on N's site", "site": ["N", "2i", 0.2238, 0.5531, 0.7588]}, "method": {"name": "r²SCAN+rVV10 supercell at one k-point, searched from several starting structures in PBEsol, corrected for its size, and set against HSE06's band edges", "program": "VASP 6.6.1, with our DFT code for the band edges and the permittivity, and pydefect 0.10.1 for the correction"}, "notes": ["Charges from +1 to −1 were calculated, in a supercell of 148 atoms whose images lie 11.8 Å apart. There, at one mean-value k-point, away from Γ, VASP relaxed eleven defect structures with PBEsol, and then, with r²SCAN+rVV10, the best at each charge that the defect held. A relaxation stops, often at its first step in the second functional, once it is predicted to gain under 4 meV more in the first or 8 meV in the second, and that gain is counted. One that runs out of steps may have up to 50 meV left. The size correction (after Kumagai and Oba) uses a static permittivity of 3.7 to 4.3 by axis. Of two sites it is on the one that is lowest at a charge of +1, by 0.15 eV in PBEsol. Its other charges were started only there, and on another site its levels may differ.", "Only the nearest neighbours are listed, so longer bonds may be left out.", "The remaining notes are on the crystal's structure and ground state.", "r²SCAN binds monovalent Cu in halides too weakly against divalent Cu and the metal, by 0.3 to 0.5 eV for each Cu atom in our tests against measurement. So it makes the real CuCl, CuBr and CuI unstable, and halides with less Cu too stable.", "r²SCAN+rVV10 puts Cu's and Ag's filled d levels too high, so such a compound's gap is typically 0.6 to 1.1 eV too narrow, and can close."], "caution": "Some of these results are doubtful; see the notes after them.", "structure": {"cell": {"a": 8.14, "b": 10.329, "c": 11.171, "alpha": 74.34, "beta": 73.54, "gamma": 80.7}, "sites": [["N", "2i", 0.1749, 0.2622, 0.142], ["N", "2i", 0.2238, 0.5531, 0.7588], ["H", "2i", -0.0113, 0.1347, 0.1721], ["H", "2i", 0.0637, 0.3458, 0.6554], ["H", "2i", 0.1681, 0.1654, 0.8462], ["H", "2i", 0.1716, 0.6912, 0.5993], ["H", "2i", 0.178, 0.9241, 0.2019], ["H", "2i", 0.2038, 0.1995, 0.389], ["H", "2i", 0.2233, 0.9912, 0.8933], ["H", "2i", 0.2817, 0.344, 0.6453], ["H", "2i", 0.3033, 0.847, 0.7118], ["H", "2i", 0.3045, 0.4079, 0.9031], ["H", "2i", 0.3835, 0.3682, 0.1121], ["H", "2i", 0.3866, 0.5945, 0.2076], ["H", "2i", 0.4069, 0.8285, 0.8727], ["H", "2i", 0.4726, 0.7042, 0.4749], ["Cu", "2i", 0.005, 0.421, 0.1198], ["C", "2i", 0.123, 0.138, 0.1658], ["C", "2i", 0.1928, 0.3227, 0.5972], ["C", "2i", 0.222, 0.1787, 0.5861], ["C", "2i", 0.2227, 0.1373, 0.4794], ["C", "2i", 0.23, 0.0203, 0.1815], ["C", "2i", 0.2522, 0.0676, 0.6889], ["C", "2i", 0.2575, 0.0816, 0.8172], ["C", "2i", 0.2772, 0.9466, 0.6545], ["C", "2i", 0.2736, 0.6304, 0.6397], ["C", "2i", 0.3424, 0.268, 0.1318], ["C", "2i", 0.348, 0.4727, 0.8084], ["C", "2i", 0.405, 0.0272, 0.1689], ["C", "2i", 0.4277, 0.4421, 0.3755], ["C", "2i", 0.4439, 0.6371, 0.5697], ["C", "2i", 0.46, 0.1555, 0.1432], ["C", "2i", 0.4799, 0.5285, 0.2539], ["S", "2i", 0.2073, 0.4465, 0.4464], ["S", "2i", 0.2621, 0.9664, 0.5014], ["S", "2i", 0.4653, 0.1249, 0.8197], ["I", "2i", 0.1339, 0.6532, 0.0545]], "relaxed_in": "r²SCAN+rVV10", "starting_structure": "a measured one from the Crystallography Open Database"}, "values": {"stable_charges": null, "transition_levels": null, "formation_energy_with_fermi_level_at_valence_band_top_eV": null, "formation_energy_with_fermi_level_in_mid_gap_eV": null}, "ground_state": {"method": "r²SCAN+rVV10", "program": "our DFT code", "energy_above_hull_meV_per_atom": 220, "magnetic_order": "none"}, "notes_on_the_results": {"notes": ["The band edges are HSE06's, by our DFT code, 3.0 eV apart. Aligned by the mean electrostatic potential, HSE06's valence-band top lies 0.76 eV below r²SCAN+rVV10's, and its conduction-band bottom 0.33 eV above r²SCAN+rVV10's, whose gap is 1.89 eV with the supercell's settings. These values leave out spin–orbit coupling, which narrows the ground state's gap by 0.02 eV. Unless it is said below, a deep level stays put while those edges move, so its depth changes by that edge's shift.", "The defect's levels aren't settled, since at a charge of −1 a run didn't finish or didn't settle.", "The study goes on without counting those runs of the defect, so none of the numbers below is settled. As the Fermi level rises through the gap, the defect's charge goes from +1 to 0. (+1/0) lies 0.96 eV above the valence-band top and 2.02 eV below the conduction-band bottom. A missing state could only deepen the donor level.", "At a charge of +1, it has 2 C at 1.34 Å, where N had 2 C at 1.34 Å, and lies 0.3 Å off the site. At a charge of 0, with one unpaired electron and 74% of the atoms' spin on three C and one O, it has 2 C at 1.39 Å, where N had 2 C at 1.34 Å.", "Formation energy, not settled: 1.99 eV with the Fermi level in mid-gap (1.03 eV at the valence-band top and 1.99 eV at the conduction-band bottom), with chemical potentials, counted from the elements at 0 K, of −2.56 eV for O and −0.74 eV for N, in equilibrium with elemental C, solid CH₄ from the Materials Project, solid NH₄I from the Materials Project, solid (NH₄)₂S₅ from the Materials Project, solid (NH₄)₂S from OQMD and solid H₂O from the Materials Project. By these energies the crystal can't form from H₂, I₂ and N₂ at 1000 K and 1 bar (−0.71 eV for H, −1.06 eV for I and −1.03 eV for N), so, of the growths that its competing phases allow, the one that needs the least of those gases is taken, whether or not it is the best. These energies put the crystal 220 meV per atom above its competing phases of other formulas, so it is taken as level with them, which narrows the chemical potentials' range or fixes them.", "At a charge of +1 the defect can capture an electron from the conduction-band bottom, which frees 2.02 eV. Its luminescence isn't settled, since its levels aren't, so these numbers are only for information. The atoms then move, by 3.5 amu^½ Å in mass-weighted distance, and give 0.27 eV to phonons, so the emission peaks at 1.75 eV. Of that relaxation, 0.05 eV is the correction for the cell's size, mostly for the ions' polarisation beyond it. The motion and its forces are only those within the cell. By the forces that set off that motion, the phonons' mean energy is 95 meV, and so the Huang–Rhys factor is 2.9. That makes the band 0.38 eV wide at half its height in the cold, and 0.39 eV at 300 K. The two states' parabolas cross 2.8 eV up, which is the classical barrier to capture without light. Any error in HSE06's gap passes into these energies.", "At a charge of +1 and −1 at least one starting structure didn't settle, or rearranged the whole cell, and is left out.", "The remaining notes are on the crystal's structure and ground state.", "Its volume ends 6% smaller than in the measured structure from which it began. The calculation leaves out thermal and zero-point expansion."], "on_the_method": {"known_error": "Twenty donors' levels were 0.15 eV from measured ones on average, but the seven deeper than 0.1 eV were 0.4 off and the worst 1.4; formation energies were 0.5 eV off for Schottky and Frenkel pairs, nearly all in halides, and a like calculation of neutral oxygen vacancies was 0.8 eV off."}}, "run_times": {"this_property": ["Our DFT code, r²SCAN single point, 2 runs (74 atoms): 11 s (12 k-points) and 27 s (60 k-points) on 16 vCPUs (AMD EPYC).", "Our DFT code, r²SCAN single point with band energies, 3 runs (74 atoms): from 22 s (24 k-points, bands at 4 k-points) to 52 s (12 k-points, bands at 69 k-points) on 16 vCPUs, summing to 1.7 min.", "Our DFT code, HSE06 single point with band energies (74 atoms, 8 k-points, bands at 2 k-points): 7.5 min on 32 vCPUs (Intel Xeon).", "Our DFT code, r²SCAN DFPT Γ-point phonons, permittivity and Born charges with their ground state (74 atoms, 18 k-points, further k-points of its own for the field's response): 10 min on 16 vCPUs (Intel Xeon).", "pydefect, finite-size charge corrections, 7 runs: 2 to 5 s each on 4 vCPUs, summing to 22 s.", "Its runs, timed or not, include those on the perfect crystal, and any on an element, but not those behind its hull of competing phases."]}}